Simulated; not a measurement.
{"formula": "Ba8As4Br3Cl", "space_group": "R-3m", "property": "band gap", "method": {"name": "HSE06, without phonons or spin–orbit coupling, but for the values that name the coupling", "program": "dft", "known_error": "In our tests on 150 semiconductors to which it gave 1 to 4 eV, HSE06 missed the measured gap by 0.3 eV on average, and was up to about 1 eV too narrow in ionic ones."}, "notes": ["Whether the gap is direct is left open, since the calculated cell is nearly 4 copies of a smaller one, whose bands it folds together."], "values": {"band_gap_eV": 1.74, "gap_type": null, "least_direct_gap_eV": null, "band_gap_with_spin_orbit_eV": 1.7}, "structure": {"cell": {"a": 9.505, "c": 23.044}, "sites": [["Ba", "6c", 0, 0, 0.2595], ["Ba", "18h", 0.1655, 0.8345, 0.5922], ["As", "3a", 0, 0, 0], ["As", "9e", 0.5, 0, 0], ["Br", "9d", 0.5, 0, 0.5], ["Cl", "3b", 0, 0, 0.5]], "relaxed_in": "r²SCAN+rVV10", "starting_structure": "a calculated one from the Alexandria database"}, "ground_state": {"method": "r²SCAN+rVV10", "program": "dft", "energy_above_hull_meV_per_atom": 2, "band_gap_eV": 1.31, "magnetic_order": "none"}, "notes_on_the_results": {"notes": ["The gap with spin–orbit coupling is HSE06's, less the 0.04 eV that the coupling takes from the gap in r²SCAN on this structure."]}, "run_times": {"this_property": ["HSE06 single point with band energies (16 atoms, 3×3×3 k-mesh, bands at 3 k-points): 29 s on 16 vCPUs (AMD EPYC).", "r²SCAN single point, 2 runs (16 atoms): 16 s (16 k-points) and 44 s (4×4×4 k-mesh) on 4 vCPUs (Intel Xeon).", "r²SCAN single point with band energies (16 atoms, 16 k-points, bands at 27 k-points): 11 s on 16 vCPUs (AMD EPYC).", "r²SCAN single point with band energies, 3 runs (16 atoms, 16 k-points): from 22 s (bands at 4 k-points) to 30 s (bands at 6 k-points) on 4 vCPUs (Intel Xeon), summing to 76 s.", "r²SCAN+SOC single point with band energies (16 atoms, 16 k-points, with a search for the band edges over many further k-points): 13 s on 16 vCPUs (AMD EPYC).", "Together these used 23 vCPU-minutes.", "Of these, the runs added for a study of the band edges with spin–orbit coupling (methods run: r²SCAN, r²SCAN+SOC) used 15 vCPU-minutes.", "A calculation may also rest on runs that weren't added for it."]}}